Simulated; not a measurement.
{"formula": "C10H16", "space_group": "P-42_1c", "property": "refractive index and optical absorption", "method": {"name": "r²SCAN+rVV10 by independent particles, moved to HSE06's gap, without excitons, local fields, phonons or spin–orbit coupling", "program": "dft", "known_error": "In our tests on three crystals of molecules or rare-gas atoms the refractive index was 6 to 9% too high, partly because their relaxed cells are denser than the measured ones."}, "notes": ["The onsets rest on HSE06's gap, which is too narrow in such crystals, and leave out excitons, which lower a real edge and so take back much of that error, or reverse it. In our two tests, that gap lay 0.3 and 0.4 eV above the measured edge of absorption.", "The remaining notes are on the crystal's structure and ground state.", "In a crystal of molecules, the gap in r²SCAN+rVV10 was typically 35 to 45% narrower than by G₀W₀ in our tests."], "structure": {"cell": {"a": 6.528, "c": 8.593}, "sites": [["C", "4c", 0, 0, 0.2059], ["C", "8e", 0.0326, 0.1891, 0.1032], ["C", "8e", 0.1557, 0.7782, 0.9992], ["H", "8e", 0.023, 0.133, 0.7183], ["H", "8e", 0.0554, 0.3246, 0.1767], ["H", "8e", 0.1334, 0.6422, 0.926], ["H", "8e", 0.2084, 0.2501, 0.4292]], "relaxed_in": "r²SCAN+rVV10", "starting_structure": "a measured one from the Crystallography Open Database"}, "values": {"refractive_index_at_long_wavelengths": 1.65, "electronic_permittivity": 2.74, "refractive_index_at_589_nm": 1.67, "birefringence_at_long_wavelengths": 0.002, "birefringence_at_589_nm": 0.002, "abbe_number": 68, "onset_of_direct_absorption_at_1_per_μm_eV": 7.09, "onset_above_band_gap_eV": 0.56, "onset_of_direct_absorption_at_10_per_μm_eV": 8.08, "direct_absorption_at_589_nm_per_μm": 0, "efficiency_of_an_ideal_solar_cell_0.5_μm_thick_by_direct_absorption_percent": 0.0}, "ground_state": {"method": "r²SCAN+rVV10", "program": "dft", "energy_above_hull_meV_per_atom": 47, "magnetic_order": "none"}, "notes_on_the_results": {"notes": ["Every transition is moved up by 1.05 eV, which makes the least direct gap 6.53 eV, as in HSE06. That is also its band gap.", "The transition across r²SCAN+rVV10's least direct gap, at Γ, is weak: its Kane energy 2|p|²/m is 0.07 eV, as a mean over polarisations (0.11 across c and 0.00 along c). That is summed over the 2 transitions within about 0.03 eV of the lowest. The first transition at that point whose mean Kane energy is 1 eV or more lies 1.54 eV higher.", "Direct absorption that is under 1 per μm, but can still matter in a thick piece, begins at the least direct gap of 6.53 eV.", "Some polarisation reaches 1 per μm at 7.04 eV, and at 7.19 eV all of them do, a spread of 0.15 eV. By axis, it is first reached at 7.04 eV across c and 7.19 eV along c.", "Up to 14 eV, the mean ε₂, smoothed by 0.1 eV, has peaks of 2.2 at 8.6 eV and 3.1 at 10.3 eV."]}, "run_times": {"this_property": ["HSE06 single point with band energies (52 atoms, 3×3×3 k-mesh, bands at 5 k-points): 21 s on 16 vCPUs (AMD EPYC).", "r²SCAN+rVV10 single point with independent-particle optics (52 atoms, 54 k-points, 161 bands, k·p interpolation between the k-points): 32 s on 16 vCPUs (AMD EPYC).", "r²SCAN+rVV10 single point with independent-particle optics (52 atoms, 54 k-points, 1 k-point for the optics, 76 empty bands): 15 s on 16 vCPUs (AMD EPYC).", "Together these used 18 vCPU-minutes."]}}